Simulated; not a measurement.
{"formula": "Y4CuZn3", "space_group": "P4/mmm", "property": "orbital make-up of the electronic states", "method": {"name": "r²SCAN, with Löwdin's projections of the states", "program": "our DFT code", "known_error": "In our tests on 61 crystals, our DFT code and VASP agreed within 0.05 eV on a centre and 1 point on a share nine times in ten, but another choice of orbitals often changes a share by 10 to 60% of itself, and typically moves a centre by 0.1 eV, or by 0.3 for an early metal's d and 0.7 for a metal's p."}, "notes": ["Our DFT code projects the states on free atoms' orbitals, made orthogonal by Löwdin's method, and our own script averages over energy, so counts and shares are approximate.", "A shell's centre is the mean energy of the middle 80% of its filled states, over all its element's atoms, and its marks are the means around their 10% and 90% points. Its count includes its share of the bonds, so a formally empty shell has one too.", "In our tests against measurement (in arXiv:1505.05245 and arXiv:2007.11150), r²SCAN put the d states of Zn and Cd 1.6 to 3.2 eV too high.", "Energies are from the Fermi level, and states are counted down to −12 eV, or −17 for Y 4d and Zn 3d. A shell may have gaps between its marks, so its centre is a mean and needn't be a level. Weight in a distant band can pull a mark far out, and the centre too.", "Densities of states are of both spins, and are converged to about 5%, except beside narrow peaks and in dips. Those at the Fermi level are averaged over about 0.1 eV, so beside a steep edge they take in its tail.", "The rest of the states lies in shells that aren't named, such as most elements' outer s, or in no orbital, as between the atoms. Most metals' empty p shells aren't projected on, so their neighbours' counts and shares take in part of that weight.", "The d shell of Y is wide enough to take in part of the neighbours' states, so its weight in the filled states and at the Fermi level can be too high."], "values": {"filled_shells": {"Y 4d": {"electrons_per_atom": 2.4, "centre_eV": -1.81, "lower_mark_eV": -4.5, "upper_mark_eV": -0.3}, "Cu 3d": {"electrons_per_atom": 9.7, "centre_eV": -3.14, "lower_mark_eV": -3.4, "upper_mark_eV": -2.8}, "Zn 3d": {"electrons_per_atom": 9.9, "centre_eV": -7.22, "lower_mark_eV": -7.3, "upper_mark_eV": -7.1}}, "states_at_the_fermi_level_per_eV_per_atom": 0.81, "mean_states_per_eV_per_atom_in_ranges_from_the_fermi_level": {"−1.5 to 0 eV": 0.66, "−0.3 to 0 eV": 0.71, "0 to 0.3 eV": 0.83, "0 to 1.5 eV": 0.66}, "shares_at_the_fermi_level_percent": {"Y 4d": 71, "Cu 3d": 1, "Zn 3d": 1, "the rest": 26}, "states_at_the_fermi_level_per_eV_per_atom_of_its_element": {"Y 4d": 1.16, "Cu 3d": 0.092, "Zn 3d": 0.02}}, "structure": {"cell": {"a": 3.529, "c": 14.234}, "sites": [["Y", "2g", 0, 0, 0.1199], ["Y", "2g", 0, 0, 0.3736], ["Cu", "1c", 0.5, 0.5, 0], ["Zn", "1d", 0.5, 0.5, 0.5], ["Zn", "2h", 0.5, 0.5, 0.2483]], "relaxed_in": "r²SCAN", "starting_structure": "a calculated one from the Alexandria database"}, "ground_state": {"method": "r²SCAN", "program": "our DFT code", "energy_above_hull_meV_per_atom": 7, "magnetic_order": "none"}, "notes_on_the_results": {"notes": ["Within 1.5 eV of the Fermi level the density of states, per eV and atom and averaged over about 0.1 eV, is highest (1.12) at the upper end of that range. Within 1.5 eV of the Fermi level it is lowest (0.16) at +0.95 eV."]}, "run_times": {"this_property": ["Our DFT code, r²SCAN single point with density of states (8 atoms, 300 k-points, 1,805-point k-mesh for the density of states): 11 s on 16 vCPUs (AMD EPYC)."]}}